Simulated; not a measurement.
{"formula": "C16H13BrO2S", "space_group": "P-1", "property": "Bader charges", "method": {"name": "r²SCAN+rVV10, with Bader's analysis of the density", "program": "our DFT code", "known_error": "In our tests on over 100 crystals, our DFT code's and VASP's mean charges of an element differed by 0.01 e in the median, and by about 0.3 e at most, in perchlorates, where our DFT code's match a calculation with all the electrons."}, "notes": ["Sites are numbered by element in the order of the structure's list, and are given only where an element's atoms differ by 0.05 e or more.", "A Bader charge is not an oxidation state: in a salt it's usually smaller, and in an alloy it also counts how the atoms share the space.", "Our own script averages the atoms' charges, and gives any maximum of the density on a bond between two like atoms of a non-metal or metalloid to those atoms.", "The remaining notes are on the crystal's structure and ground state.", "In a crystal of molecules, the gap in r²SCAN+rVV10 was typically 35 to 45% narrower than by G₀W₀ in our tests."], "values": {"mean_charges_e": {"C": 0.02, "H": 0.06, "O": -1.24, "S": 1.38, "Br": -0.08}, "charges_of_unlike_sites_e": {"C1": 0.45, "C2": -0.04, "C3": -0.03, "C4": 0.02, "C5": -0.18, "C6": 0.01, "C7": 0.04, "C8": -0.01, "C9": -0.04, "C10": 0.44, "C11": -0.02, "C12": -0.11, "C13": -0.03, "C14": -0.2, "C15": 0.03, "C16": 0.02, "H1": 0.1, "H2": 0.05, "H3": 0.1, "H4": 0.01, "H5": 0.07, "H6": 0.03, "H7": 0.03, "H8": 0.07, "H9": 0.03, "H10": 0.09, "H11": 0.08, "H12": 0.08, "H13": 0.09, "O1": -1.15, "O2": -1.33}, "mean_basin_volumes_Å3": {"C": 10.4, "H": 6.3, "O": 16.1, "S": 16.4, "Br": 33.2}}, "structure": {"cell": {"a": 8.243, "b": 7.676, "c": 11.205, "alpha": 90.42, "beta": 95.88, "gamma": 110.31}, "sites": [["C", "2i", -0.0021, 0.2518, 0.476], ["C", "2i", 0.0212, 0.2438, 0.259], ["C", "2i", 0.0454, 0.8308, 0.8559], ["C", "2i", 0.0725, 0.8263, 0.6438], ["C", "2i", 0.0729, 0.7425, 0.4188], ["C", "2i", 0.0686, 0.353, 0.6713], ["C", "2i", 0.0853, 0.4031, 0.7933], ["C", "2i", 0.2054, 0.9754, 0.8785], ["C", "2i", 0.2328, 0.9725, 0.6658], ["C", "2i", 0.2179, 0.4016, 0.6111], ["C", "2i", 0.2732, 0.0538, 1.0036], ["C", "2i", 0.252, 0.501, 0.8469], ["C", "2i", 0.2985, 0.0451, 0.7815], ["C", "2i", 0.3196, 0.0283, 0.3326], ["C", "2i", 0.3839, 0.4979, 0.6645], ["C", "2i", 0.3995, 0.5489, 0.7856], ["H", "2i", 0.0267, 0.6285, 0.1572], ["H", "2i", 0.0269, 0.227, 0.0695], ["H", "2i", 0.1431, 0.3602, 0.2738], ["H", "2i", 0.1778, 0.989, 0.0652], ["H", "2i", 0.2221, 1.003, 0.255], ["H", "2i", 0.3048, 0.034, 0.5918], ["H", "2i", 0.3013, 0.2038, 1.0085], ["H", "2i", 0.3006, 0.1233, 0.398], ["H", "2i", 0.3942, 0.0313, 0.035], ["H", "2i", 0.422, 0.1597, 0.7955], ["H", "2i", 0.4511, 0.0831, 0.3065], ["H", "2i", 0.4735, 0.3765, 0.1673], ["H", "2i", 0.5027, 0.4713, 0.3836], ["O", "2i", 0.1757, 0.3388, 0.4937], ["O", "2i", 0.3126, 0.6839, 0.3033], ["S", "2i", 0.2966, 0.81, 0.4005], ["Br", "2i", 0.2828, 0.5772, 0.0126]], "relaxed_in": "r²SCAN+rVV10", "starting_structure": "a measured one from the Crystallography Open Database"}, "ground_state": {"method": "r²SCAN+rVV10", "program": "our DFT code", "energy_above_hull_meV_per_atom": 220, "magnetic_order": "none"}, "notes_on_the_results": {"notes": ["The remaining notes are on the crystal's structure and ground state.", "Its volume ends 6% smaller than in the measured structure from which it began. The calculation leaves out thermal and zero-point expansion."]}, "run_times": {"this_property": ["Our DFT code, r²SCAN+rVV10 single point with Bader charges (66 atoms, 60 k-points): 64 s on 16 vCPUs (Intel Xeon)."]}}